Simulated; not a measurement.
{"formula": "Mo3Al2C", "space_group": "P4_132", "property": "shifts of the vibrations at Γ with pressure", "method": {"name": "harmonic modes at Γ, from force constants by perturbation theory in r²SCAN, in cells with 2% less and more volume, with the shape and atoms relaxed", "program": "The DFT code, with our own scripts for the modes and their slopes", "known_error": "In our only test on a metal, Sb, the slope was nearly twice the measured one, while in 14 insulators without moments, half of 62 measured slopes, all under 10 cm⁻¹ per GPa, were met within 0.4."}, "notes": ["A Grüneisen parameter is −d ln ν/d ln V, and a slope is that times the frequency over the bulk modulus, both at zero pressure and 0 K.", "A line whose frequency is imaginary or zero is given no shift.", "Under 50 cm⁻¹ neither a Grüneisen parameter nor a slope counts as a value, since a small error in the forces can change them much.", "In our tests, two codes' Grüneisen parameters differed by up to 0.15 for lines above 170 cm⁻¹, and mostly by up to 0.4 for those from 90 to 150, and none under 90 was compared. For a line near 90 cm⁻¹ that pressure softens fast, they were −5.9 and −4.4.", "A negative frequency is an imaginary one.", "The k-points can move a metal's low modes far: in our tests a denser mesh raised one by half in one metal, and made a large imaginary one real in another."], "caution": "Some of these results are doubtful; see the notes after them.", "structure": {"cell": {"a": 6.853}, "sites": [["Mo", "12d", 0.125, 0.2015, 0.4515], ["Al", "8c", 0.0668, 0.0668, 0.0668], ["C", "4a", 0.375, 0.375, 0.375]], "relaxed_in": "r²SCAN", "starting_structure": "a calculated one from the Materials Project"}, "values": {"highest_mode_slope_cm-1_per_GPa": null, "highest_mode_gruneisen_parameter": null, "least_gruneisen_parameter_of_modes_from_50_cm-1": null, "modes": [{"frequency_cm-1": -64, "symmetry": "T1", "allowed_in": "infrared", "gruneisen_parameter": null, "slope_cm-1_per_GPa": null, "kinetic_energy_and_motion": "Mo 92%"}, {"frequency_cm-1": 46, "symmetry": "T2", "allowed_in": "Raman", "gruneisen_parameter": null, "slope_cm-1_per_GPa": null, "kinetic_energy_and_motion": "Mo 99%"}, {"frequency_cm-1": 109, "symmetry": "E", "allowed_in": "Raman", "gruneisen_parameter": null, "slope_cm-1_per_GPa": null, "kinetic_energy_and_motion": "Mo 99%"}, {"frequency_cm-1": 127, "symmetry": "A2", "allowed_in": "neither Raman nor infrared", "gruneisen_parameter": null, "slope_cm-1_per_GPa": null, "kinetic_energy_and_motion": "Mo 97%"}, {"frequency_cm-1": 129, "symmetry": "T1", "allowed_in": "infrared", "gruneisen_parameter": null, "slope_cm-1_per_GPa": null, "kinetic_energy_and_motion": "Mo 96%"}, {"frequency_cm-1": 142, "symmetry": "E", "allowed_in": "Raman", "gruneisen_parameter": null, "slope_cm-1_per_GPa": null, "kinetic_energy_and_motion": "Mo 86%"}, {"frequency_cm-1": 149, "symmetry": "T1", "allowed_in": "infrared", "gruneisen_parameter": null, "slope_cm-1_per_GPa": null, "kinetic_energy_and_motion": "Mo 92%"}, {"frequency_cm-1": 165, "symmetry": "T2", "allowed_in": "Raman", "gruneisen_parameter": null, "slope_cm-1_per_GPa": null, "kinetic_energy_and_motion": "Mo 91%"}, {"frequency_cm-1": 173, "symmetry": "A1", "allowed_in": "Raman", "gruneisen_parameter": null, "slope_cm-1_per_GPa": null, "kinetic_energy_and_motion": "Mo 82%, Al 18%"}, {"frequency_cm-1": 188, "symmetry": "T2", "allowed_in": "Raman", "gruneisen_parameter": null, "slope_cm-1_per_GPa": null, "kinetic_energy_and_motion": "Mo 95%"}, {"frequency_cm-1": 194, "symmetry": "E", "allowed_in": "Raman", "gruneisen_parameter": null, "slope_cm-1_per_GPa": null, "kinetic_energy_and_motion": "Mo 99%"}, {"frequency_cm-1": 203, "symmetry": "T1", "allowed_in": "infrared", "gruneisen_parameter": null, "slope_cm-1_per_GPa": null, "kinetic_energy_and_motion": "Mo 84%"}, {"frequency_cm-1": 206, "symmetry": "E", "allowed_in": "Raman", "gruneisen_parameter": null, "slope_cm-1_per_GPa": null, "kinetic_energy_and_motion": "Al 87%"}, {"frequency_cm-1": 210, "symmetry": "A2", "allowed_in": "neither Raman nor infrared", "gruneisen_parameter": null, "slope_cm-1_per_GPa": null, "kinetic_energy_and_motion": "Mo 94%"}, {"frequency_cm-1": 217, "symmetry": "T1", "allowed_in": "infrared", "gruneisen_parameter": null, "slope_cm-1_per_GPa": null, "kinetic_energy_and_motion": "Al 81%, Mo 19%"}, {"frequency_cm-1": 242, "symmetry": "T2", "allowed_in": "Raman", "gruneisen_parameter": null, "slope_cm-1_per_GPa": null, "kinetic_energy_and_motion": "Mo 88%"}, {"frequency_cm-1": 278, "symmetry": "A2", "allowed_in": "neither Raman nor infrared", "gruneisen_parameter": null, "slope_cm-1_per_GPa": null, "kinetic_energy_and_motion": "Al 100%"}, {"frequency_cm-1": 280, "symmetry": "T1", "allowed_in": "infrared", "gruneisen_parameter": null, "slope_cm-1_per_GPa": null, "kinetic_energy_and_motion": "Al 85%"}, {"frequency_cm-1": 292, "symmetry": "T2", "allowed_in": "Raman", "gruneisen_parameter": null, "slope_cm-1_per_GPa": null, "kinetic_energy_and_motion": "Al 79%, Mo 21%"}, {"frequency_cm-1": 326, "symmetry": "A1", "allowed_in": "Raman", "gruneisen_parameter": null, "slope_cm-1_per_GPa": null, "kinetic_energy_and_motion": "Al 82%, Mo 18%"}, {"frequency_cm-1": 331, "symmetry": "T1", "allowed_in": "infrared", "gruneisen_parameter": null, "slope_cm-1_per_GPa": null, "kinetic_energy_and_motion": "Al 94%"}, {"frequency_cm-1": 373, "symmetry": "T2", "allowed_in": "Raman", "gruneisen_parameter": null, "slope_cm-1_per_GPa": null, "kinetic_energy_and_motion": "Al 99%"}, {"frequency_cm-1": 418, "symmetry": "T2", "allowed_in": "Raman", "gruneisen_parameter": null, "slope_cm-1_per_GPa": null, "kinetic_energy_and_motion": "Al 98%"}, {"frequency_cm-1": 423, "symmetry": "E", "allowed_in": "Raman", "gruneisen_parameter": null, "slope_cm-1_per_GPa": null, "kinetic_energy_and_motion": "Al 99%"}, {"frequency_cm-1": 521, "symmetry": "T1", "allowed_in": "infrared", "gruneisen_parameter": null, "slope_cm-1_per_GPa": null, "kinetic_energy_and_motion": "C 86%; stretches Mo–C"}, {"frequency_cm-1": 573, "symmetry": "E", "allowed_in": "Raman", "gruneisen_parameter": null, "slope_cm-1_per_GPa": null, "kinetic_energy_and_motion": "C 96%; stretches Mo–C"}, {"frequency_cm-1": 579, "symmetry": "T2", "allowed_in": "Raman", "gruneisen_parameter": null, "slope_cm-1_per_GPa": null, "kinetic_energy_and_motion": "C 95%; stretches Mo–C"}, {"frequency_cm-1": 614, "symmetry": "A2", "allowed_in": "neither Raman nor infrared", "gruneisen_parameter": null, "slope_cm-1_per_GPa": null, "kinetic_energy_and_motion": "C 91%; stretches Mo–C"}, {"frequency_cm-1": 665, "symmetry": "T1", "allowed_in": "infrared", "gruneisen_parameter": null, "slope_cm-1_per_GPa": null, "kinetic_energy_and_motion": "C 98%; stretches Mo–C"}], "bulk_modulus_GPa": 239}, "measured": ["Measured: bulk modulus 221.5 GPa (293 K, synchrotron powder XRD in a diamond anvil cell).", "Measured: bulk modulus 208.3 GPa (293 K, synchrotron powder XRD in a diamond anvil cell).", "Measured: bulk modulus 221 GPa."], "ground_state": {"method": "r²SCAN", "program": "dft", "energy_above_hull_meV_per_atom": 61, "magnetic_order": "none"}, "notes_on_the_results": {"notes": ["If it's really a metal, free electrons largely hide the infrared lines.", "An imaginary frequency means that in r²SCAN the crystal would distort along that vibration. Moving the atoms along the vibration at 64i cm⁻¹ would lower the space group to P4_1, R3 or C2, or further, depending on how its components are combined.", "No shift counts as a value, since the structure is unstable as calculated.", "Its harmonic spectrum, by frozen waves, has a mode of 64i cm⁻¹ at M, so the crystal may distort at 0 K, and all of this is for the undistorted structure."]}, "run_times": {"this_property": ["r²SCAN relaxation in a fixed cell, 3 runs (24 atoms, 250 k-points): from 24 s (3 steps) to 33 s (4 steps) on 16 vCPUs (AMD EPYC), summing to 83 s.", "r²SCAN DFPT Γ-point phonons with their ground state, 3 runs (24 atoms, 250 k-points): 20 to 33 min each on 16 vCPUs (AMD EPYC), summing to 80 min.", "Together these used 22 vCPU-hours."]}}